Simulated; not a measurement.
{"formula": "UPu4S10", "space_group": "I4/m", "property": "vacancy", "of": {"defect": "S vacancy", "charge": 0}, "method": {"name": "r²SCAN supercell, relaxed in a fixed cell", "program": "dft", "known_error": "In 25 pure metals the vacancy's energy was 0.3 eV from the measured one on average and up to 1.1 eV off; no alloy or metallic compound was checked, and of magnetic compounds only two oxides, whose O vacancies were 0.3 and 0.9 eV too high."}, "notes": ["An element's sites are numbered in the order in which the structure lists them.", "The values leave out spin–orbit coupling.", "The remaining notes are on the crystal's structure and ground state.", "A partly filled 5f shell has several states in r²SCAN, and a calculation can end in one that is up to 0.1 eV per atom above the lowest, with another gap and another ranking of the magnetic orders.", "The ground state's moments on uranium and plutonium are the spins alone, without the orbital moments that spin–orbit coupling brings. The real moments on uranium and plutonium, and their order, may be quite different, or they may vanish.", "r²SCAN puts the filled 5f levels of uranium and plutonium too high and the empty ones too low, which can close a gap, and then makes its magnetic order unreliable.", "r²SCAN can give a metal moments that are too large, or that the real one lacks, and can choose the wrong order."], "caution": "The crystal's structure or ground state is in some doubt; see the notes after the results.", "values": {"formation_energy_with_its_atom_put_in_its_element_eV": null, "element_as": null, "change_of_net_moment_muB": null}, "structure": {"cell": {"a": 10.283, "c": 6.428}, "sites": [["U", "2a", 0, 0, 0], ["Pu", "8h", 0.1994, 0.3993, 0], ["S", "4d", 0, 0.5, 0.25], ["S", "16i", 0.0982, 0.1979, 0.2491]], "relaxed_in": "r²SCAN", "starting_structure": "a calculated one from the Alexandria database"}, "ground_state": {"method": "r²SCAN", "program": "dft", "energy_above_hull_meV_per_atom": 18, "magnetic_order": "ferromagnetic", "kind_of_order_is_decided_in_this_method": false}, "notes_on_the_results": {"notes": ["Its energy isn't settled. The crystal itself has a lower form, into which the defect lets it relax. With the atom put back, the supercell of 60 atoms relaxes to 9 meV per atom under the crystal, or 0.51 eV in all. There S has moved furthest, by 0.03 Å, and to within 0.1 Å the space group is I4/m. In a metal, so small a gain may come from the sampling of k-points. In a supercell of 60 atoms that repeats every 12.1 Å, the calculation gave 0.40 eV for the vacancy on S1, against orthorhombic S₈ (space group Fddd). The vacancy is set against the supercell relaxed without it, which lies 0.51 eV under the undistorted crystal. The cell's net moment changed by +2.00 μB. A lone vacancy's energy in this crystal may be very different, so nothing here counts as a value. A learned potential (PET-OMat) gave DFT its first guess.", "The remaining notes are on the crystal's structure and ground state.", "The magnetic order is undecided, since a further order might lie lower by a rougher run, and the search that included it couldn't be completed.", "Spin–orbit coupling takes the ground state's density of states at the Fermi level from 0.60 to 0.88 per eV per atom. So large a change may come from a sharp peak, and is then unreliable."]}, "run_times": {"this_property": ["The learned potential PET-OMat, relaxations of a supercell with a vacancy (59 atoms, 2 defect positions): 53 s on 16 vCPUs (AMD EPYC).", "r²SCAN relaxation in a fixed cell, with its SCF unconverged, 4 runs (3×3×3 k-mesh, spin-polarised): from 18 min to 83 min (both of those: 59 atoms) on 16 vCPUs (Intel Xeon), summing to 2.9 h.", "r²SCAN relaxation in a fixed cell, 2 runs (3×3×3 k-mesh, spin-polarised): 1.7 h (59 atoms, 5 steps) and 2.6 h (60 atoms, 6 steps) on 32 vCPUs (Intel Xeon).", "r²SCAN relaxation in a fixed cell, out of memory (59 atoms, 3×3×3 k-mesh, spin-polarised): 3 s on 32 vCPUs (Intel Xeon).", "r²SCAN single point, 2 runs (15 atoms, spin-polarised): 56 s (108 k-points) and 2.5 min (384 k-points) on 16 vCPUs (Intel Xeon).", "r²SCAN single point, 2 runs (96 k-points, spin-polarised): 2.6 h (60 atoms) and 2.7 h (59 atoms) on 32 vCPUs (Intel Xeon).", "r²SCAN single point, unfinished (59 atoms, 3×3×3 k-mesh, spin-polarised): 5.0 h on 16 vCPUs (Intel Xeon).", "r²SCAN single point, with its SCF unconverged, 2 runs (96 k-points, spin-polarised): 54 min (60 atoms) and 70 min (59 atoms) on 16 vCPUs (Intel Xeon).", "Together these used 469 vCPU-hours.", "Its runs, timed or not, include those on the perfect crystal, but not any shared ones behind its element's energy."]}}